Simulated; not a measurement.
{"formula": "Cu2CoSiO5", "space_group": "C2/m", "property": "surface energy and band edges", "of": {"face": "(0 0 1)", "terminations": ["Cu, with 2 O at 0.37 Å beneath it as cut", "O, with 2 Cu at 0.22 Å beneath it as cut"]}, "method": {"name": "r²SCAN+U (U = 2.3 eV on Co) on a slab", "program": "dft", "known_error": "Magnets with a gap are untested, and on ten faces of other crystals ionisation energies were on average 0.8 eV too low in r²SCAN and 0.4 eV off in HSE06, and up to 1.7 and 1.1 too low. No slab in those tests had a U."}, "notes": ["The slab was started in the crystal's magnetic order, and no other was tried at the face.", "The band edges are the crystal's own, and leave out the face's states in the gap, which either side may hold.", "The moments are sizes, for each element's outermost atoms, however deep those lie. Each is within a sphere whose radius is about 0.4 of its atom's shortest bond, so a change in that bond at the face changes the value by that alone.", "The cut breaks 13.5 Cu–O (1.90 to 2.00 Å) bonds per nm², for the two new faces together.", "The slab's two sides differ, so its energy and stress are their means, and any pair of numbers is in the order of the terminations.", "In the slab's middle, the orbitals that have a U started from the crystal's own filling. Near its faces they went on from a thinner slab's, which had started from that too. The free atoms were slightly shaken. The outer ions' other fillings weren't searched, and one may lie lower.", "The slab is bare and stoichiometric. A learned potential (PET-OMat) chose its cut and starting positions, from which r²SCAN+U relaxed it, with its middle held. A reconstruction may have been missed.", "The remaining notes are on the crystal's structure and ground state.", "r²SCAN binds monovalent Cu in oxides too weakly against divalent Cu and the metal, by about 0.1 eV for each Cu atom in our test against measurement. So it makes Cu₂O unstable against CuO and Cu, though the real one is stable.", "r²SCAN+U can choose the wrong magnetic order, or give one to a crystal that really has none."], "caution": "The crystal's structure or ground state is in some doubt; see the notes after the results.", "values": {"mean_surface_energy_J_per_m2": 0.79, "ionisation_energy_eV": [5.74, 5.66], "electron_affinity_eV": [4.67, 4.59], "empty_surface_states_below_conduction_bottom_eV": 0.66, "mean_tensile_surface_stress_averaged_over_directions_N_per_m": 0.4, "outer_atoms_move_out_from_slab_middle_A": [{"Cu": -0.4}, {"O": -0.07}], "moment_within_spheres_of_topmost_atoms_μB": [{"Cu": 0.6, "Co": 2.58}, {"Cu": 0.51, "Co": 2.6}], "their_moment_within_spheres_in_the_crystal_μB": [{"Cu": 0.66, "Co": 2.6}, {"Cu": 0.62, "Co": 2.6}]}, "structure": {"cell": {"a": 9.453, "b": 6.26, "c": 7.899, "beta": 118.43}, "sites": [["Cu", "4e", 0.25, 0.25, 0], ["Cu", "4i", 0.1109, 0, 0.199], ["Co", "4h", 0, 0.2647, 0.5], ["Si", "4i", 0.2724, 0, 0.651], ["O", "4i", 0.1082, 0, 0.4378], ["O", "4i", 0.1272, 0, 0.9681], ["O", "4i", 0.4346, 0, 0.6312], ["O", "8j", 0.2464, 0.218, 0.7482]], "relaxed_in": "r²SCAN+U (U = 2.3 eV on Co)", "starting_structure": "a calculated one from the Open Quantum Materials Database", "slab": {"atoms": 72, "thickness_A": 27.8, "surface_cell": {"a": 5.67, "b": 5.67, "gamma": 113.0}}}, "ground_state": {"method": "r²SCAN+U", "program": "dft", "energy_above_hull_meV_per_atom": 37, "magnetic_order": "antiferromagnetic"}, "notes_on_the_results": {"notes": ["A calculation of the band edges in HSE06 failed, since the slab's spins changed in one of its runs.", "The remaining notes are on the crystal's structure and ground state.", "In its magnetic order, a distortion shifts atoms by up to 0.04 Å, which is averaged out in the structure that is given.", "The crystal has moments on Cu, which has no U, and in our tests on such compounds the gap in r²SCAN+U was typically a third of HSE06's."]}, "run_times": {"this_property": ["The learned potential PET-OMat, first guess at the structure, which DFT may not use (36 atoms): 13 s on 4 vCPUs (AMD EPYC).", "The learned potential PET-OMat, screening and relaxations of candidate slabs, 6 runs: from 6 s (at most 96 atoms) to 17 min (at most 200 atoms, 12 faces) on 16 vCPUs (AMD EPYC), summing to 26 min.", "r²SCAN+U single point, 19 runs (spin-polarised): from 19 s (36 atoms, 40 k-points) to 14 min (108 atoms, 40 k-points, cell with vacuum) on 16 vCPUs (AMD EPYC), summing to 81 min.", "r²SCAN+U single point (144 atoms, 40 k-points, spin-polarised, cell with vacuum): 22 min on 32 vCPUs (AMD EPYC).", "r²SCAN+U relaxation in a fixed cell, 13 runs (spin-polarised): from 64 s (36 atoms, 9 k-points, cell with vacuum, 6 steps) to 32 min (108 atoms, 21 k-points, cell with vacuum, 12 steps) on 16 vCPUs, summing to 1.9 h.", "r²SCAN+U single point with band energies, 3 runs (spin-polarised): from 13 s (36 atoms, 24 k-points, bands at 1 k-point) to 24 min (180 atoms, 10 k-points, bands at 22 k-points, cell with vacuum) on 16 vCPUs (AMD EPYC), summing to 30 min.", "HSE06 single point with band energies (36 atoms, 24 k-points, bands at 5 k-points, spin-polarised): 91 s on 32 vCPUs (AMD EPYC).", "HSE06 single point (36 atoms, 9 k-points, spin-polarised, cell with vacuum): 24 min on 16 vCPUs (Intel Xeon).", "HSE06 single point (108 atoms, 6 k-points, spin-polarised, cell with vacuum): 15 h on 32 vCPUs (Intel Xeon).", "HSE06 single point, with its SCF unconverged (108 atoms, 6 k-points, spin-polarised, cell with vacuum): 45 min on 32 vCPUs (AMD EPYC).", "Together these used 577 vCPU-hours.", "These runs were for 5 cuts of its faces together."]}}